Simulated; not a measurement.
{"formula": "Nb4Mo2Ga3C3", "space_group": "C2/c", "property": "relaxed structure and formation energy", "method": {"name": "r²SCAN", "program": "dft", "known_error": "On alloys and other crystals with few anions or none in our tests, it missed measured formation enthalpies by 0.05 eV per atom and volumes by 1.5% on average. Its competing phases and elements may have used any of our builds. Put on one zero, their energies agreed within 0.13 meV per atom in nine of ten, but about one magnetic run in fifty ended in another state."}, "notes": ["A learned potential took the relaxation's first steps, and DFT finished it. No distortion of lower symmetry was looked for, except any that an order of spins or orbitals brings, so the crystal may be unstable against one.", "In our tests the cohesive energies of 22 transition metals missed by 0.4 eV per atom on average, and a compound carries its elements' errors in proportion.", "The states at the Fermi level are averaged over about 0.1 eV.", "A label such as Nb1 counts that element's sites, in the structure's order.", "The formation energy is relative to bcc Nb, bcc Mo, α-Ga and graphite.", "Our list of phases has no other structure of this formula, so none was compared."], "structure": {"cell": {"a": 9.386, "b": 5.42, "c": 13.597, "beta": 103.36}, "sites": [["Nb", "8f", 0.1143, 0.0847, 0.0924], ["Nb", "8f", 0.2197, 0.0824, 0.4076], ["Mo", "8f", 0.0546, 0.4174, 0.9162], ["Ga", "4e", 0, 0.8892, 0.25], ["Ga", "8f", 0.1524, 0.4315, 0.2507], ["C", "4c", 0.25, 0.25, 0], ["C", "8f", 0.0844, 0.2467, 0.5]], "relaxed_in": "r²SCAN", "before_relaxation": {"source": "a calculated one from the Open Quantum Materials Database", "space_group": "C2/c", "cell": {"a": 9.417, "b": 5.443, "c": 13.725, "beta": 103.28}, "sites": [["Nb", "8f", 0.1144, 0.084, 0.0921], ["Nb", "8f", 0.2193, 0.0827, 0.408], ["Mo", "8f", 0.0547, 0.4174, 0.916], ["Ga", "4e", 0, 0.8883, 0.25], ["Ga", "8f", 0.1541, 0.4272, 0.2504], ["C", "4c", 0.25, 0.25, 0], ["C", "8f", 0.0837, 0.2487, 0.5]]}}, "values": {"formation_energy_eV_per_atom": -0.459, "energy_above_hull_meV_per_atom": 42, "cohesive_energy_eV_per_atom": 6.15, "band_gap_eV": 0.0, "states_at_fermi_level_per_eV_per_atom": 0.45, "unenhanced_sommerfeld_coefficient_mJ_per_K2_per_mol_of_atoms": 1.05, "density_g_per_cm3": 7.98, "volume_Å3_per_atom": 14.02, "magnetic_order": "none", "dimensions_of_bonding": 3, "is_polar": false, "nearest_neighbours_Å": {"Mo–C": 2.13, "Nb–C": 2.17, "Mo–Ga": 2.74}, "neighbours": {"Nb1 and Nb2": "3 C at 2.17 to 2.18 Å, 3 Ga at 2.81 to 2.82 Å, 4 Mo at 2.95 to 3.14 Å and 5 Nb at 3.04 to 3.14 Å", "Mo": "3 C at 2.13 Å, 3 Ga (1 at 2.74, 1 at 2.75 and 1 at 2.76 Å), 1 Mo at 2.85 Å and 8 Nb (2 at 2.95, 2 at 3.12 and 4 at 3.14 Å)", "Ga1 and Ga2": "2 Mo at 2.74 to 2.76 Å, 4 Nb at 2.81 to 2.82 Å and 6 Ga (2 at 2.86 and 4 at 3.27 Å)", "C1": "2 Mo at 2.13 Å and 4 Nb at 2.18 Å [CMo₂Nb₄ octahedron, angles 86 to 94°]", "C2": "2 Mo at 2.13 Å and 4 Nb (2 at 2.17 and 2 at 2.18 Å) [CMo₂Nb₄ octahedron, angles 84 to 94°]"}, "lowest_mixture_of_other_formulas": [{"formula": "Nb4GaC3", "space_group": "P6_3/mmc", "share_of_atoms": 0.667, "formation_energy_eV_per_atom": -0.659, "structure_is_by_analogy": true}, {"formula": "MoGa2", "space_group": "Cmcm", "share_of_atoms": 0.2, "formation_energy_eV_per_atom": -0.184, "structure_is_from": "Alexandria"}, {"formula": "Mo3Ga", "space_group": "Pm-3n", "share_of_atoms": 0.133, "formation_energy_eV_per_atom": -0.187, "structure_is_from": "the Materials Project"}], "energy_above_that_mixture_meV_per_atom": 42}, "notes_on_the_results": {"notes": ["The hull is built from a list of measured and predicted phases of these elements, in the same method. Most of those were relaxed by a learned potential and then loosely by DFT, which in a few left the potential's cell as it was. Where a further search of such a phase's structure and magnetic order ended lower and lowers the hull, that result counts.", "Through its 3 C, each Nb shares edges with 2 Nb and 1 Mo, and corners with 5 Nb (Nb–C–Nb 91 to 180°) and 4 Mo. Through its 3 C, Mo shares edges with 2 Nb and 1 Mo, and corners with 8 Nb and 1 Mo (Mo–C–Mo 180°). That count leaves out Ga.", "No lower state came from starting with parallel or opposed spins."]}, "run_times": {"relaxation_and_ground_state": ["The learned potential PET-MAD, first guess at the structure, which DFT may not use (24 atoms): 14 s on 4 vCPUs (AMD EPYC).", "r²SCAN single point, 12 runs: from 12 s (24 atoms, 96 k-points, light settings) to 98 s (48 atoms, 60 k-points, spin-polarised, light settings) on 16 vCPUs (Intel Xeon), summing to 8.9 min.", "r²SCAN relaxation (24 atoms, 120 k-points, 6 steps): 24 s on 16 vCPUs (Intel Xeon).", "r²SCAN single point with band energies (24 atoms, 144 k-points, bands at 215 k-points): 67 s on 16 vCPUs (Intel Xeon).", "Together these used 2.8 vCPU-hours."]}}